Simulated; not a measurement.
{"formula": "Mo3Al", "space_group": "Pm-3n", "property": "barrier to an atom's migration", "of": {"atom": "Mo", "mechanism": "interstitial", "path": "the easiest"}, "method": {"name": "r²SCAN in a supercell, on paths from nudged elastic bands in the learned potential PET-MAD", "program": "The DFT code, with UPET 0.3.1 and ASE 3.30 for the paths"}, "notes": ["The barrier is the least energy, above the lowest form of one isolated interstitial, at which the hops that were found join into an endless path. The energy to make the interstitial, its binding to other defects, and zero-point motion are left out.", "The supercell has 64 atoms and repeats every 9.9 Å, with the crystal's lattice held. The interstitial is neutral, since the crystal is a metal.", "The potential's own values and the hops' lengths come from structures that the learned potential PET-MAD relaxed and DFT didn't. The potential was trained on r²SCAN.", "Within one search, any second potential only recalculates the energies, with no atom moved, and its figures aren't given here.", "Fixed settings of the search for hops, unless a run says otherwise: BFGS relaxes the defect's forms to 0.015 eV/Å or for 150 steps, whichever comes first. A band starts with 5 to 9 images between its ends, and has springs of 1 eV/Å² and the improved tangent. FIRE moves it to 0.3 eV/Å or for 25 steps, and then, with its top image climbing and looser limits for the others, to 0.04 eV/Å or for 80 steps. A band that passes a resting place is split there. A top image that hasn't settled is then moved on its own, by BFGS. A hop is given up if its ends relax to other places, if over 0.12 eV/Å is left on its top image, or if an atom jumps over 2.2 Å between images. In a larger cell BFGS relaxes each form and saddle to 0.01 eV/Å or for 110 steps, with a saddle kept from moving along its band. Any band still running 120 minutes into the search is stopped, and so is any relaxation at 180 minutes.", "Fixed settings of DFT's correction of a hop: it takes up to 10 quasi-Newton steps, which start from the potential's force constants and move no atom over 0.2 Å. They end once the next is predicted to change the energy by under 0.02 eV, or 0.06 after the last that is allowed, and that change is added. A saddle whose first forces reach 0.15 eV/Å (rms) is also tested by a step off it, if any step is left."], "caution": "Some of these results are doubtful; see the notes after them.", "structure": {"cell": {"a": 4.946}, "sites": [["Mo", "6c", 0.25, 0, 0.5], ["Al", "2a", 0, 0, 0]], "relaxed_in": "r²SCAN", "starting_structure": "a calculated one from the Materials Project"}, "values": {"barrier_eV": 0.51, "path_crosses_the_crystal": "in all three directions", "hops_calculated_in_DFT": [{"between": "form A and form B", "atoms_move_by_Å": [1.23, 1.15], "saddle_above_the_lowest_form_eV": 0.51}], "energy_above_the_lowest_form_eV": {"form A": 0.0, "form B": 0.48}, "neighbours_of_the_atom_that_moves_farthest": {"at_the_limiting_saddle": "2 Mo at 2.10 to 2.37 Å and 2 Al at 2.36 to 2.69 Å", "nearest_other_atom_there": "Mo at 2.54 Å", "nearest_Mo_when_it_is_on_its_lattice_site": "2 at 2.47 Å"}, "by_the_learned_potential_alone": {"barrier_without_size_correction_eV": null, "energies_along_the_limiting_hop_without_size_correction_eV": [0.0, 0.05, 0.17, 0.39, 0.65, 0.75, 0.64], "limiting_hop_bows_by_Å": 0.2}}, "ground_state": {"method": "r²SCAN", "program": "dft", "energy_above_hull_meV_per_atom": 0, "magnetic_order": "none"}, "notes_on_the_results": {"notes": ["As the potential relaxes it in this supercell, without DFT, the interstitial can rest in several forms. Form A is at (0.20, 0.20, 0.20), with 2 Al at 2.28 to 2.62 Å and 3 Mo at 2.34 Å. Form B, which is 0.64 eV higher, is a pair of Mo atoms 2.15 Å apart, in place of one on a site of Mo.", "The barrier isn't corrected for the strain between the defect and its periodic copies, which is often worth 0.1 eV. The potential's correction, from a cell of 256 atoms (17.1 Å), wasn't applied, since the potential is too far from r²SCAN here.", "On the potential's interstitial and saddle, r²SCAN found forces of 0.22 eV/Å (rms). Relaxing them in r²SCAN moved atoms by up to 0.08 Å. That took 1 step for the interstitial and 2 steps for the saddle.", "The potential's own barrier has no value, since the interstitial's forms shift against each other by 0.30 eV between supercells of 64 and 256 atoms. Taken as they stand, its energies give 0.75 eV in this supercell.", "The search follows a limited number of forms and hops, and can miss a lower path. Of 7 candidate hops, 3 were followed to a saddle, and 1 of those proved to be several hops in a row."]}, "run_times": {"this_property": ["The learned potential PET-MAD, relaxations and nudged elastic bands for an interstitial's hops (65 atoms, at least 3 paths, minima and saddles relaxed again with 257 atoms): 7.3 min on 16 vCPUs (Intel Xeon).", "The learned potential PET-MAD, finite-difference Hessian to precondition DFT's steps, 3 runs (65 atoms): 45 to 48 s each on 4 vCPUs (Intel Xeon), summing to 2.3 min.", "r²SCAN single point, 10 runs (65 atoms, 54 k-points): 42 s to 2.2 min each on 16 vCPUs (AMD EPYC), summing to 15 min.", "Together these used 6.1 vCPU-hours."]}}